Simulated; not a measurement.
{"formula": "Cs3NdCr3O12", "space_group": "C2/c", "property": "effective masses", "method": {"name": "r²SCAN without spin–orbit coupling or phonons, as the bare bands' conductivity masses, averaged over each edge's carriers at 300 K", "program": "Our DFT code and BoltzTraP2 26.3.1"}, "notes": ["A carrier's mass is the harmonic mean over directions.", "The distance to the next band is the least at one k-point, among the states within 0.1 eV of the edge.", "A density-of-states mass gives the effective density of states at 300 K, and can lie under the conductivity mass where a band isn't parabolic.", "Real 4f levels, which are left out, can lie within the gap, and then take the place of a band edge.", "Values are capped at 50 mₑ. A heavier mass is only rough, and the interpolation's noise can make it far too light.", "Coordinates of k are in the reciprocal axes of the conventional cell.", "The remaining notes are on the crystal's structure and ground state.", "Nd is calculated as trivalent, with its 4f electrons held in the core, so their moment and levels are left out. Its PAW file is pslibrary's, regenerated with an added f projector that was set by agreement with VASP.", "The gap in r²SCAN is usually too narrow, but the 4f levels that are left out, above all Pr's and Tb's, can really lie inside a wide gap, and make the real one narrower still."], "caution": "Some of these results are doubtful; see the notes after them.", "structure": {"cell": {"a": 28.011, "b": 10.401, "c": 10.458, "beta": 107.3}, "sites": [["Cs", "4c", 0.25, 0.25, 0], ["Cs", "4e", 0, 0.587, 0.25], ["Cs", "8f", 0.0546, 0.0786, 0.1478], ["Cs", "8f", 0.1539, 0.4521, 0.2319], ["Nd", "8f", 0.1714, 0.1319, 0.5741], ["Cr", "8f", 0.078, 0.303, 0.4395], ["Cr", "8f", 0.1179, 0.18, 0.8871], ["Cr", "8f", 0.229, 0.103, 0.3539], ["O", "8f", 0.0418, 0.3735, 0.5114], ["O", "8f", 0.0589, 0.1518, 0.8589], ["O", "8f", 0.0623, 0.3391, 0.2813], ["O", "8f", 0.0789, 0.1434, 0.457], ["O", "8f", 0.1302, 0.3298, 0.9257], ["O", "8f", 0.1347, 0.1443, 0.7517], ["O", "8f", 0.1376, 0.3438, 0.5118], ["O", "8f", 0.1506, 0.0882, 0.0145], ["O", "8f", 0.1719, 0.1548, 0.3342], ["O", "8f", 0.2296, 0.0279, 0.7677], ["O", "8f", 0.2366, 0.287, 0.6892], ["O", "8f", 0.2497, 0.0692, 0.5138]], "relaxed_in": "r²SCAN", "starting_structure": "a measured one from the Crystallography Open Database"}, "values": {"electron_mass_mₑ": "over 50", "electron_masses_by_direction_mₑ": {"along c": 35, "along b": 39, "normal to the bc plane": "over 50"}, "electron_density_of_states_mass_mₑ": 21, "effective_density_of_conduction_states_at_300_K_per_cm3": 2.4e+21, "conduction_bottom_at": "zone-boundary point k = (0.5, 0.5, 0)", "distance_to_the_next_conduction_band_eV": 0.0, "hole_mass_mₑ": "over 50", "hole_masses_by_direction_mₑ": {"along c": "over 50", "along b": "over 50", "normal to the bc plane": "over 50"}, "hole_density_of_states_mass_mₑ": 15, "effective_density_of_valence_states_at_300_K_per_cm3": 1.4e+21, "valence_top_at": "zone-boundary point k = (0.5, 0.5, 0)", "distance_to_the_next_valence_band_eV": 0.0}, "ground_state": {"method": "r²SCAN", "program": "our DFT code", "energy_above_hull_meV_per_atom": 0, "magnetic_order_without_4f_moments": "none"}, "notes_on_the_results": {"notes": ["Electrons, whose edge lies at the zone-boundary point k = (0.5, 0.5, 0): 34.8 mₑ along c, 39.2 along b and 4900 normal to the bc plane, with a harmonic mean of 55. Their density-of-states mass, with all bands and valleys, is 20.7 mₑ. Two bands meet at the edge, to within 5 meV.", "Holes, whose edge lies at the zone-boundary point k = (0.5, 0.5, 0): 61 mₑ along c, 180 along b and 790 normal to the bc plane, with a harmonic mean of 130. Their density-of-states mass, with all bands and valleys, is 14.7 mₑ. At the edge's own wavevector, the next band lies 0.04 eV lower. Among the states within 0.1 eV of the edge, that vertical distance falls to zero.", "The interpolation failed our checks on a uniform k-mesh of 48 points, so these masses are from one of 120, with any finer points near the band edges."], "on_the_method": {"known_error": "We have no test on bands as narrow as its electrons' and holes', whose masses depend strongly on the functional, and whose real carriers often hop as small polarons."}}, "run_times": {"this_property": ["Our DFT code, r²SCAN single point with band energies, 15 runs (76 atoms, 9 k-points): from 11 s (bands at 2 k-points) to 8.2 min (bands at 160 k-points) on 16 vCPUs, summing to 52 min.", "BoltzTraP2, band interpolation and Boltzmann transport, 2 runs (76 atoms, 34 bands): 6 s (34 irreducible k-points) and 7 s (222 irreducible k-points) on 4 vCPUs (Intel Xeon).", "Together these used 14 vCPU-hours."]}}